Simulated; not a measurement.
{"formula": "Rh4PtGa5", "space_group": "P4/mmm", "property": "optical response and colour of a metal", "method": {"name": "r²SCAN", "program": "dft", "known_error": "In our tests on 21 metals, its reflectance near 633 nm missed the measured one by 4 percentage points in the median, but by 19 to 28 in copper, TiN and AuAl₂, and in an earlier test by 38 in VN."}, "notes": ["The spectrum is that of independent particles, without local fields or spin–orbit coupling. The free electrons' damping isn't calculated, but taken as 0.1 eV. The transitions between bands are smeared by 0.1 eV, and their lifetimes, which would smooth peaks and dips, are left out.", "A reflectance is a flat surface's at normal incidence, and the colour is that of its mirror reflection in daylight. They and ε are means over polarisations. The film is free-standing and has that mean ε, and the sunlight is AM1.5G. The sphere is far smaller than the wavelength, and a value for a range is a mean over photon energy.", "The lowest plasmon is taken as the first energy at which ε₁ rises through zero with an ε₂ under 2, or under 5 if that zero is sharp. The strongest peak of energy loss can lie far higher. Over 8 eV ε₁ often grazes zero, so the plasmon can be many eV wide, and another zero could have counted. Its energy hasn't been tested against measurement."], "values": {"unscreened_plasma_energy_of_free_electrons_eV": 4.81, "least_unscreened_plasma_energy_over_polarisations_eV": 4.58, "polarisation_of_plasmon_and_onset": "along c", "lowest_plasmon_eV": 19.0, "interband_onset_eV": null, "reflectance_percent": {"450 nm": 45, "550 nm": 45, "633 nm": 49, "650 nm": 51}, "permittivity_at_633_nm": {"ε1": 0.67, "ε2": 12}, "interband_ε2": {"0.5 eV": 58, "0.75 eV": 39, "1 eV": 25, "1.25 eV": 21, "1.5 eV": 16, "2 eV": 12, "3 eV": 13, "5 eV": 5.9}, "colour_CIELAB": {"L*": 73, "a*": 3, "b*": 2, "C*": 3}, "sunlight_absorbed_by_an_opaque_piece_percent": 43, "daylight_through_a_10_nm_film_percent": 33, "width_of_hyperbolic_range_eV": 0.0, "absorption_of_a_small_sphere_in_water_um2_per_um3": {"400 to 700 nm": 17, "700 to 1350 nm": 6.3}, "mean_interband_ε2_from_800_to_2500_nm": 29}, "structure": {"cell": {"a": 2.936, "c": 16.027}, "sites": [["Rh", "2g", 0, 0, 0.2086], ["Rh", "2g", 0, 0, 0.4038], ["Pt", "1a", 0, 0, 0], ["Ga", "1d", 0.5, 0.5, 0.5], ["Ga", "2h", 0.5, 0.5, 0.1095], ["Ga", "2h", 0.5, 0.5, 0.3059]], "relaxed_in": "r²SCAN", "starting_structure": "a calculated one from the Alexandria database"}, "ground_state": {"method": "r²SCAN", "program": "dft", "energy_above_hull_meV_per_atom": 50, "magnetic_order": "none"}, "notes_on_the_results": {"notes": ["The free electrons' plasma energy is 4.81 eV (4.6 across c and 5.2 along c). The plasmon is given for light polarised along c, where the crystal conducts best. That polarisation's ε₁ first rises through zero at 2.40 eV, but with an ε₂ of 9.6 that is too damped to count as a plasmon. The lowest zero that is sharp, or has little loss, is the plasmon at 19.00 eV.", "Up to 8 eV, the mean ε₂ of the transitions between bands has a local peak of 11 at 6.3 eV. For light polarised along c, the ε₂ of the transitions between bands is already over 1 at 0.3 eV, the lowest energy that is looked at, so no onset is given. A clear window, in which it stays under 1 just above the plasmon, is looked for only where the plasmon lies under 5 eV.", "At 633 nm, by axis, ε is 4.2 + 14i across c and −6.4 + 8.8i along c. Depending on the polarisation, it reflects 44% across c and 60% along c, a contrast of 16 points.", "Between 0.5 and 5 eV, a small sphere of it in water absorbs with its most prominent peak at 4.35 eV, where its cross-section for each volume is 50 μm² per μm³ and ε is 0.46 + 6.4i. The sphere's plasmon needs ε₁ near −3.5 and a small ε₂.", "From 1.52 eV to 2.40 eV, ε₁ is negative for one polarisation and positive for another, and that is the widest of several such stretches. But to count as hyperbolic it has to be larger in size than ε₂ in both, and no such range is 0.05 eV wide. Within that stretch it comes nearest at 2.04 eV, where ε is 4.6 + 15i across c and −4.7 + 9.0i along c."]}, "run_times": {"this_property": ["r²SCAN single point with independent-particle optics (10 atoms, 484 k-points, 242-point k-mesh for the optics, 146 bands, k·p interpolation between the k-points): 2.4 min on 4 vCPUs (AMD EPYC)."]}}